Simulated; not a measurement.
{"material": "amorphous Si₆₉Al₁₃Mg₁₀B₈ oxynitride with 7% N", "family": "silicate glasses and oxynitrides", "design": {"base": "Si", "second": "Al", "second_percent": 13, "third": "B", "third_percent": 8, "fourth": "Mg", "fourth_percent": 10, "nitrogen": 7}, "nominal_atomic_percent": {"Al": 4.75, "B": 2.93, "Mg": 3.66, "N": 4.44, "O": 58.99, "Si": 25.23}, "method": "One cell of this glass, which learned potentials quenched from the melt and DFT then relaxed. One cell's values scatter about the glass's. Springs kept the hot anions from pairing. So fast a quench leaves more disorder than a real glass has, and the composition may really crystallise or unmix. VASP then calculated the cells in r²SCAN+rVV10 at one k-point, without spin. A cell counts as relaxed if no force is over 0.15 eV/Å. A learned potential proposes how the ions follow a strain or a field, and directions in which it slides are pinned. That can leave one cell's modulus a fifth too high. The moduli are Voigt's averages, an upper bound. Neighbours are counted within 1.32 times the cation's usual distance to its three nearest anions, and their means are over the cations. The mean bond length averages each kind of bond's median. The formation energy is from the elements' crystals and molecules, whose runs had their own cutoff and k-meshes, with no correction. The electrons' responses are plain r²SCAN's. The spectrum is of independent electrons on a finer mesh, with the empty bands raised by HSE06's shift. Tauc's line is fitted where α is 30,000 to 200,000 per cm, and no gap is given where it ends well below the cells' lowest transitions. The index is at 633 nm, from ε∞ in a finite field, with that spectrum's dispersion.", "check_against_measurements": {"summary": "Against measurements on dense films and bulk glasses of oxides and oxynitrides, this method's mean error, and its root-mean-square error in a change, were: density 1% low and 5% (45 cases); Young's modulus 18% low and 21% (29 cases); index 1% high and 3% (34 cases); dielectric constant κ 3% low and 37% (76 cases); Tauc gap 13% low and 23% (31 cases, and 1 with no value). Over amorphous materials of all sorts, they were 1% high and 2% for 50 bond lengths, and 1% high and 13% for 53 coordination numbers. No formation energy or thermal conductivity was compared.", "properties": {"density": {"bar": "met", "least_change_taken_as_resolved": "12%"}, "Young's modulus": {"bar": "missed, with an error in a change of 21% (23% among films), against a bar of 11% and 64% for predicting no change", "least_change_taken_as_resolved": "26%"}, "refractive index": {"bar": "missed, with an error in a change of 4.1% among films, against a bar of 3.5% and 19% for predicting no change", "least_change_taken_as_resolved": "7%"}, "dielectric constant κ": {"bar": "missed, with an error in a change of 37% (45% among films), against a bar of 15% and 90% for predicting no change", "least_change_taken_as_resolved": "57%"}, "Tauc gap": {"bar": "missed, with an error in a change of 23%, against a bar of 9% and 39% for predicting no change", "least_change_taken_as_resolved": "26%"}, "mean bond length": {"bar": "missed, with an error in a change of 2.7% among films, against a bar of 2% and 22% for predicting no change", "least_change_taken_as_resolved": "4%"}, "mean coordination number": {"bar": "missed, with an error in a change of 13% (15% among films), against a bar of 10% and 69% for predicting no change", "least_change_taken_as_resolved": "17%"}}}, "atoms_in_the_cell": {"Al": 5, "B": 3, "Mg": 3, "N": 4, "O": 59, "Si": 25}, "density_g_per_cm3": 2.374, "youngs_modulus_gpa": 73.055, "mean_coordination": 3.944, "mean_bond_length_angstrom": 1.677, "formation_energy_ev_per_atom": -2.81, "static_dielectric_constant": 4.685, "refractive_index": 1.529, "tauc_gap_ev": 6.766, "bulk_modulus_gpa": 47.926, "shear_modulus_gpa": 29.317, "electronic_dielectric_constant": 2.309, "hse06_gap_between_levels_at_gamma_ev": 5.391, "failures": [], "structure_from_the_learned_potential": {"cubic_cell_side_angstrom": 11.079, "positions_angstrom": {"Al": [[10.452, 3.329, 5.635], [5.366, 3.898, 5.562], [4.482, 0.512, 1.379], [2.398, 6.996, 5.24], [8.251, 1.989, 6.228]], "B": [[8.304, 1.133, 10.099], [5.944, 5.409, 8.029], [6.844, 10.274, 9.353]], "Mg": [[7.196, 7.367, 10.108], [2.265, 5.166, 3.083], [8.874, 9.057, 8.418]], "N": [[3.931, 5.166, 1.906], [9.356, 3.075, 7.074], [2.796, 10.975, 5.429], [3.438, 0.293, 10.912]], "O": [[10.228, 2.106, 2.225], [5.462, 4.737, 7.089], [8.864, 9.112, 6.21], [9.079, 7.345, 9.444], [4.671, 1.078, 7.089], [8.465, 9.143, 3.615], [9.036, 2.087, 9.534], [7.923, 0.975, 2.896], [1.341, 1.618, 0.973], [8.289, 3.557, 3.253], [9.165, 6.213, 7.1], [0.304, 2.965, 8.848], [9.426, 1.972, 4.811], [5.963, 7.499, 3.108], [6.397, 8.568, 5.366], [2.452, 4.01, 7.559], [8.737, 10.186, 1.268], [10.742, 7.54, 5.388], [0.973, 1.093, 3.651], [8.34, 6.871, 4.788], [3.36, 10.332, 8.234], [8.068, 10.991, 9.429], [4.29, 9.262, 3.872], [6.514, 2.519, 5.774], [3.983, 8.916, 10.372], [10.596, 8.363, 2.178], [10.22, 4.928, 4.975], [2.084, 1.395, 7.687], [10.876, 8.904, 7.691], [0.113, 10.279, 5.409], [5.509, 0.233, 4.815], [5.649, 10.873, 9.538], [7.408, 0.504, 6.703], [0.283, 6.385, 8.414], [8.022, 7.774, 1.357], [1.926, 8.306, 1.053], [5.931, 3.176, 2.197], [3.696, 0.47, 2.898], [3.244, 6.525, 10.656], [6.058, 10.883, 1.444], [4.146, 7.06, 5.133], [7.018, 8.98, 9.058], [6.145, 4.768, 4.318], [7.827, 1.323, 0.272], [2.596, 2.757, 9.9], [3.762, 3.295, 5.349], [1.501, 9.702, 3.317], [2.126, 5.282, 5.161], [1.319, 3.596, 2.739], [3.89, 2.337, 1.08], [1.625, 8.293, 9.488], [1.723, 7.159, 3.463], [9.484, 4.693, 9.28], [5.736, 6.951, 0.507], [1.041, 2.961, 5.691], [5.081, 4.43, 10.94], [1.953, 7.745, 6.779], [6.413, 6.076, 8.955], [7.229, 5.44, 1.998]], "Si": [[6.71, 6.927, 1.845], [7.588, 0.268, 1.479], [7.945, 8.433, 4.974], [5.97, 0.984, 6.147], [2.354, 3.859, 5.91], [8.993, 2.127, 3.227], [4.433, 5.848, 0.426], [1.16, 8.359, 2.499], [5.161, 8.031, 4.412], [1.035, 7.78, 8.084], [4.683, 3.748, 1.334], [6.872, 4.24, 3.014], [9.041, 8.844, 2.117], [4.082, 10.812, 4.246], [9.645, 6.267, 5.551], [0.776, 2.167, 2.42], [2.661, 8.038, 10.701], [3.177, 0.39, 7.064], [1.846, 2.812, 8.462], [4.077, 10.4, 9.707], [9.757, 6.137, 8.623], [1.34, 10.849, 4.455], [10.522, 8.996, 6.077], [9.799, 3.205, 8.659], [2.66, 1.755, 0.068]]}}, "structure_relaxed_by_dft": {"cubic_cell_side_angstrom": 11.076, "positions_angstrom": {"Al": [[10.442, 3.327, 5.647], [5.358, 3.875, 5.543], [4.472, 0.504, 1.376], [2.403, 6.984, 5.24], [8.245, 1.984, 6.229]], "B": [[8.323, 1.146, 10.114], [5.902, 5.406, 8.007], [6.839, 10.302, 9.348]], "Mg": [[7.161, 7.373, 10.072], [2.277, 5.171, 3.083], [8.872, 9.073, 8.428]], "N": [[3.936, 5.157, 1.898], [9.341, 3.067, 7.084], [2.795, 10.975, 5.428], [3.417, 0.275, 10.916]], "O": [[10.226, 2.113, 2.231], [5.444, 4.697, 7.08], [8.854, 9.105, 6.225], [9.053, 7.351, 9.436], [4.669, 1.08, 7.08], [8.478, 9.153, 3.629], [9.09, 2.091, 9.579], [7.915, 0.976, 2.906], [1.343, 1.627, 0.978], [8.289, 3.56, 3.247], [9.164, 6.212, 7.098], [0.317, 2.999, 8.82], [9.418, 1.978, 4.815], [5.952, 7.497, 3.096], [6.389, 8.565, 5.361], [2.48, 3.996, 7.541], [8.74, 10.195, 1.279], [10.732, 7.543, 5.385], [0.961, 1.089, 3.651], [8.33, 6.869, 4.785], [3.37, 10.317, 8.228], [8.069, 11.016, 9.425], [4.276, 9.249, 3.87], [6.511, 2.506, 5.759], [4.007, 8.91, 10.37], [10.605, 8.368, 2.177], [10.214, 4.921, 4.976], [2.085, 1.384, 7.695], [10.876, 8.903, 7.698], [0.106, 10.282, 5.417], [5.514, 0.213, 4.815], [5.642, 10.901, 9.536], [7.41, 0.494, 6.708], [0.28, 6.39, 8.421], [8.032, 7.779, 1.379], [1.947, 8.305, 1.058], [5.931, 3.169, 2.192], [3.696, 0.478, 2.902], [3.253, 6.52, 10.64], [6.05, 10.873, 1.442], [4.151, 7.037, 5.132], [7.012, 9.005, 9.055], [6.141, 4.763, 4.313], [7.82, 1.33, 0.284], [2.598, 2.754, 9.895], [3.755, 3.271, 5.318], [1.503, 9.703, 3.325], [2.13, 5.272, 5.155], [1.333, 3.595, 2.753], [3.897, 2.324, 1.07], [1.639, 8.299, 9.487], [1.727, 7.159, 3.474], [9.476, 4.699, 9.285], [5.744, 6.947, 0.497], [1.033, 2.951, 5.697], [5.083, 4.422, 10.927], [1.95, 7.737, 6.771], [6.352, 6.109, 8.917], [7.226, 5.439, 1.991]], "Si": [[6.713, 6.929, 1.84], [7.579, 0.27, 1.488], [7.941, 8.436, 4.98], [5.971, 0.971, 6.144], [2.354, 3.844, 5.893], [8.99, 2.128, 3.232], [4.437, 5.841, 0.421], [1.172, 8.359, 2.503], [5.156, 8.02, 4.407], [1.041, 7.782, 8.087], [4.68, 3.739, 1.327], [6.87, 4.238, 3.004], [9.05, 8.85, 2.127], [4.08, 10.803, 4.244], [9.639, 6.266, 5.547], [0.778, 2.169, 2.425], [2.678, 8.038, 10.699], [3.178, 0.383, 7.063], [1.856, 2.812, 8.452], [4.079, 10.4, 9.707], [9.748, 6.143, 8.626], [1.335, 10.85, 4.464], [10.514, 8.995, 6.084], [9.801, 3.212, 8.665], [2.657, 1.748, 0.063]]}}, "run_times": ["melt and quench on the learned potential PET-MAD-S 1.6 (with VASP's single points, to correct its pressure), 6 runs (99 to 101 atoms): 6,330 to 10,276 s each on 4 vCPUs (AMD EPYC).", "r²SCAN+rVV10 relaxation in VASP, 6 runs (99 to 101 atoms): 267 to 481 s each on 16 vCPUs (AMD EPYC).", "r²SCAN response to a field in VASP, 4 runs (99 to 101 atoms): 1,280 to 1,515 s each on 16 vCPUs (AMD EPYC).", "r²SCAN response to a field in VASP (again, by damped steps, as the Born charges had missed their sum rule), 2 runs (99 to 101 atoms): 2,775 to 2,835 s each on 16 vCPUs (AMD EPYC).", "r²SCAN+rVV10 force constants in VASP, 4 runs (99 to 101 atoms): 654 to 792 s each on 16 vCPUs (AMD EPYC).", "r²SCAN+rVV10 elastic constants in VASP, 6 runs (99 to 101 atoms): 819 to 1,549 s each on 16 vCPUs (AMD EPYC).", "HSE06 levels in VASP, 4 runs (99 to 101 atoms): 111 to 176 s each on 16 vCPUs (AMD EPYC).", "r²SCAN optical spectrum in VASP, 4 runs (99 to 101 atoms): 425 to 658 s each on 16 vCPUs (AMD EPYC, Intel Xeon)."]}